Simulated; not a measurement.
{"formula": "Pd6SiBi2", "space_group": "Immm", "property": "plasma frequency and Fermi velocity", "method": {"name": "r²SCAN", "program": "The DFT code and BoltzTraP2 26.3.1", "known_error": "In our tests on 28 metals, its plasma frequencies missed the measured ones by 13% in the median and were mostly too high, most of all in the magnets Fe and FeSn, at 1.7 and 2.6 times the measured."}, "notes": ["BoltzTraP2 interpolated the bands from 4163 irreducible k-points. The sums over the Fermi surface are at 300 K, without spin–orbit coupling. The plasma frequency is Drude's, unscreened. All electrons are taken to have one mean free path λ, which isn't calculated. Correlations that make electrons heavier are left out."], "structure": {"cell": {"a": 3.841, "b": 7.224, "c": 12.199}, "sites": [["Pd", "4g", 0, 0.1967, 0], ["Pd", "8l", 0, 0.2925, 0.3375], ["Si", "2b", 0, 0.5, 0.5], ["Bi", "4j", 0.5, 0, 0.3516]], "relaxed_in": "r²SCAN", "starting_structure": "a calculated one from the Alexandria database"}, "values": {"plasma_frequency_eV": 4.68, "rms_fermi_velocity_1e5_m_per_s": 6.77, "resistivity_times_mean_free_path_1e-16_ohm_m2": 16.5, "lowest_plasma_frequency_eV": 3.64, "highest_plasma_frequency_eV": 5.96, "resistivity_times_mean_free_path_along_best_axis_1e-16_ohm_m2": 10.9, "resistivity_times_mean_free_path_along_worst_axis_1e-16_ohm_m2": 26.1}, "ground_state": {"method": "r²SCAN", "program": "dft", "energy_above_hull_meV_per_atom": 91, "magnetic_order": "none"}, "notes_on_the_results": {"notes": ["The plasma frequency is 5.96 eV along b, 4.11 along a and 3.64 along c, with a root mean square of 4.68. On their own k-mesh, these sums have 0.34 states per eV and atom at the Fermi level.", "The resistivity times λ is 10.9 × 10⁻¹⁶ Ω m² along b, 19.2 along a and 26.1 along c, with a harmonic mean of 16.5."]}, "run_times": {"this_property": ["r²SCAN single point with band energies, 13 runs (9 atoms, 300 k-points): from 11 s (bands at 320 k-points) to 50 s (bands at 1,041 k-points) on 16 vCPUs, summing to 5.9 min.", "BoltzTraP2, band interpolation and Boltzmann transport, 4 runs (9 atoms, 5 bands): from 8 s (93 irreducible k-points) to 21 s (1,513 irreducible k-points) on 4 vCPUs (AMD EPYC), summing to 52 s.", "BoltzTraP2, band interpolation and Boltzmann transport (9 atoms, 5 bands, 4,163 irreducible k-points): 50 s on 32 vCPUs (Intel Xeon).", "Together these used 2.1 vCPU-hours."]}}